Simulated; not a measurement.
{"formula": "Ge4SeS3", "space_group": "P-1", "property": "a dopant's or impurity's charge states, levels and formation energy", "of": {"defect": "Pt on Ge's site", "site": ["Ge", "2i", 0.1141, 0.2519, 0.1172]}, "series": ["Guests on Ge's site in Ge4SeS3 (P-1)", "Pt on Ge's site in different crystals"], "results": {"r²SCAN+rVV10": {"method": {"name": "r²SCAN+rVV10 supercell at one k-point, searched from several starting structures in PBEsol, corrected for its size, and set against HSE06's band edges, with the energies of the states that are stable or nearly so from a larger supercell of 144 atoms at four k-points", "program": "VASP 6.6.1 for the supercells and the alignment of the band edges, and our DFT code for the host's permittivities, gap in HSE06 and competing phases, with our own scripts for the search, the relaxations and the size correction", "known_error": "As it's run here, against 33 measured levels of 4d and 5d metals on a site (21 in Si or Ge), this method was 0.18 eV off on average, or 14% of the gap (35% at worst), and mostly too high, where guessing mid-gap is 26% off. Any that it didn't find in the gap (5) count as at its edge. That passed our mark. The tests of the method as it's run here weren't blind: the calculation, and our rules for which values count, were refined after results on those cases had been seen, though nothing was fitted to them. Formation energies were checked only for 8 interstitial 3d metals in Si, and were 0.43 eV (16%) from measured ones on average, and mostly too low.", "formation_energies": "They are VASP's, all raised by 0.08 eV, which is our DFT code's difference from it on single points at a charge of −2, each with its own elements. That is because VASP's PAW files here are lighter."}, "values": {"host_band_gap_in_HSE06_eV": 1.62, "stable_charges": [1, 0, -2, -4], "further_charges_may_be_stable": true, "transition_levels": [{"charges": "+1/0", "above_valence_band_eV": 0.15, "below_conduction_band_eV": 1.46}, {"charges": "0/-2", "above_valence_band_eV": 0.74, "below_conduction_band_eV": 0.87}, {"charges": "-2/-4", "above_valence_band_eV": 1.61, "below_conduction_band_eV": 0.01}], "formation_energy_with_fermi_level_at_valence_band_top_eV": {"+2": 2.28, "+1": 2.11, "0": 2.27, "-1": 3.02, "-2": 3.76, "-4": 6.97}, "formation_energy_with_fermi_level_in_mid_gap_eV": 2.14, "growth_for_these_energies": {"favours_the_defect": "most", "chemical_potentials_from_elements_at_0_K_eV": {"Pt": -1.48, "Ge": 0.0}, "in_equilibrium_with": ["the phases into which the crystal would decompose, in its place", "elemental Ge", "solid GeS₂ from the Materials Project", "solid PtGeS from the Materials Project"]}, "unpaired_electrons": {"+1": 1, "0": 0, "-2": 0, "-4": 0}, "capture_of_a_carrier": {"check_of_the_relaxation_energy": {"method": "r²SCAN+rVV10 in VASP, on its own structures, corrected for each cell's size", "in_the_first_supercell_at_one_k_point_eV": 0.47, "in_144_atoms_with_four_k_points_eV": 0.45}, "charge_before": 0, "captures": "electron", "zero_phonon_line_eV": 0.87, "relaxation_energy_eV": 0.47, "mean_phonon_energy_meV": null, "huang_rhys_factor": null, "classical_barrier_to_nonradiative_capture_eV": null, "emission_peak_if_radiative_eV": 0.4, "emission_width_at_300_K_eV": null}}, "bader_charges": {"method": "Bader's partition of r²SCAN+rVV10's density in our DFT code, on VASP's structures and spins, in units of e. They are usually much smaller than formal charges.", "by_the_cell's_charge": {"+1": {"guest": 0.12, "atom_that_it_replaces": 0.81, "nearest_neighbours": [{"element": "Ge", "count": 2, "mean_charge": 0.91, "in_the_perfect_crystal": 0.83}, {"element": "Se", "count": 1, "mean_charge": -0.47, "in_the_perfect_crystal": -0.68}, {"element": "S", "count": 3, "mean_charge": -0.7, "in_the_perfect_crystal": -0.86}]}, "0": {"guest": -0.02, "atom_that_it_replaces": 0.81, "nearest_neighbours": [{"element": "Ge", "count": 2, "mean_charge": 0.94, "in_the_perfect_crystal": 0.86}, {"element": "Se", "count": 1, "mean_charge": -0.48, "in_the_perfect_crystal": -0.68}, {"element": "S", "count": 2, "mean_charge": -0.69, "in_the_perfect_crystal": -0.86}]}, "−2": {"guest": -0.21, "atom_that_it_replaces": 0.81, "nearest_neighbours": [{"element": "Ge", "count": 2, "mean_charge": 0.79, "in_the_perfect_crystal": 0.83}, {"element": "Se", "count": 1, "in_the_perfect_crystal": -0.68}, {"element": "S", "count": 3, "mean_charge": -0.82, "in_the_perfect_crystal": -0.86}]}, "−4": {"guest": -0.52, "atom_that_it_replaces": 0.81, "nearest_neighbours": [{"element": "Ge", "count": 2, "mean_charge": 0.67, "in_the_perfect_crystal": 0.83}, {"element": "Se", "count": 1, "mean_charge": -0.67, "in_the_perfect_crystal": -0.68}, {"element": "S", "count": 2, "mean_charge": -0.86, "in_the_perfect_crystal": -0.86}]}}}, "second_code": {"method": "Our DFT code repeated the stable states in r²SCAN+rVV10 as single points on VASP's structures and spins, with its own PAW files and its own energies of the elements. It then searched each for a lower electronic state, with the spin free and the atoms held. The structures, the band edges, any change in a larger supercell and any hydrogen-like estimate are taken from the first calculation, so those aren't checked.", "levels_above_valence_band": {"(+1/0)": {"VASP_eV": 0.15, "dft_eV": 0.18, "difference_as_percent_of_the_gap": 1.3}, "(0/−2)": {"VASP_eV": 0.74, "dft_eV": 0.76, "difference_as_percent_of_the_gap": 1.0}}, "formation_energy_from_the_elements_in_mid_gap": {"VASP_eV": 0.58, "dft_eV": 0.67, "difference_as_percent": 14.3}, "search_by_charge": {"+1": "It found no state more than 0.05 eV lower.", "0": "It found no state more than 0.05 eV lower.", "−2": "It found no state more than 0.05 eV lower.", "−4": "It found no state more than 0.05 eV lower."}}, "g0w0": {"method": "Our DFT code ran G₀W₀ from r²SCAN, without spin–orbit coupling, on the host's own cell, with a k-mesh of 3×3×2, and on the defect's closed shells, with the supercell's 64 sites and one k-point. A closed shell's quasiparticle gives the level with the atoms held, and our own code corrects that for the cell's size, taking its charge as a point. VASP's energy of the relaxation that follows is added where an electron leaves, and subtracted where one arrives. A level that takes several electrons at once is the mean of its steps. These levels weren't converged in the cell's size or checked against measurements, and a d or f level can depend strongly on the functional from which G₀W₀ starts.", "host's_gap_eV": 1.77, "levels": {"(0/−2)": {"r²SCAN+rVV10's_level_as_percent_of_HSE06's_gap": 46, "G₀W₀'s_level_above_its_valence_band_eV": 0.82, "as_percent_of_its_gap": 46, "steps": [{"from_charge": 0, "to_charge": -1, "G₀W₀'s_level_with_the_atoms_held_eV": 1.37, "r²SCAN+rVV10's_relaxation_energy_eV": 0.47, "change_in_a_larger_supercell_eV": -0.07}, {"from_charge": -2, "to_charge": -1, "G₀W₀'s_level_with_the_atoms_held_eV": 0.66, "r²SCAN+rVV10's_relaxation_energy_eV": 0.2, "change_in_a_larger_supercell_eV": -0.06}]}}}}, "HSE06": {"method": {"name": "HSE06 supercell at one k-point, with the atoms relaxed from where r²SCAN+rVV10 left them after a search in PBEsol, and corrected for its size, with r²SCAN+rVV10's changes of energy in a larger supercell of 144 atoms at four k-points", "program": "Our DFT code, after the semilocal runs in VASP 6.6.1, with our own scripts for the search, the relaxations and the size correction", "known_error": "As it's run here, against 33 measured levels of 4d and 5d metals on a site (21 in Si or Ge), this method was 0.12 eV off on average, or 10% of the gap (32% at worst), and mostly too high, where guessing mid-gap is 26% off. Any that it didn't find in the gap (6) count as at its edge. That passed our mark. The tests of the method as it's run here weren't blind: the calculation, and our rules for which values count, were refined after results on those cases had been seen, though nothing was fitted to them."}, "values": {"host_band_gap_eV": 1.64, "stable_charges": [1, 0, -2], "further_charges_may_be_stable": true, "transition_levels": [{"charges": "+1/0", "above_valence_band_eV": 0.05, "below_conduction_band_eV": 1.58}, {"charges": "0/-2", "above_valence_band_eV": 0.85, "below_conduction_band_eV": 0.79}]}}, "DD-RSH-CAM": {"method": {"name": "DD-RSH-CAM supercell at one k-point, with the atoms relaxed from where r²SCAN+rVV10 left them after a search in PBEsol, and corrected for its size, with r²SCAN+rVV10's changes of energy in a larger supercell of 144 atoms at four k-points", "program": "Our DFT code, after the semilocal runs in VASP 6.6.1, with our own scripts for the search, the relaxations and the size correction", "known_error": "As it's run here, against 31 measured levels of 4d and 5d metals on a site (21 in Si or Ge), this method was 0.17 eV off on average, or 13% of the gap (32% at worst), and mostly too high, where guessing mid-gap is 25% off. Any that it didn't find in the gap (6) count as at its edge. That passed our mark. It gave no value for 2 more. The tests of the method as it's run here weren't blind: the calculation, and our rules for which values count, were refined after results on those cases had been seen, though nothing was fitted to them."}, "values": {"host_band_gap_eV": 1.57, "stable_charges": [1, 0, -2], "further_charges_may_be_stable": true, "transition_levels": [{"charges": "+1/0", "above_valence_band_eV": 0.05, "below_conduction_band_eV": 1.52}, {"charges": "0/-2", "above_valence_band_eV": 0.86, "below_conduction_band_eV": 0.71}]}}}, "formation_energy_from_the_elements_in_mid_gap": {"about": "The guest comes from its element at 0 K, and any atom that it replaces returns to its own, so no compound limits their chemical potentials. The Fermi level is in the middle of HSE06's gap, and each method has its own lowest charge there. The elements have r²SCAN's structures and magnetic orders in each method, but for weak moments and moves worth under 0.05 eV, and any change that r²SCAN found in a larger supercell is added in each. Unless it's noted otherwise, the r²SCAN and rev-vdW-DF2 values are VASP's, shifted by our DFT code's difference from it on single points in r²SCAN. The HSE06 value comes from the same code and supercells as its levels, with no dispersion forces. The rev-vdW-DF2 value comes from single points in VASP on r²SCAN's structures and spins, at each charge within 0.5 eV of the lowest in r²SCAN. HSE06's and rev-vdW-DF2's formation energies haven't been checked against measurements. The charge in mid-gap is −2 in r²SCAN+rVV10, 0 in HSE06, −2 in rev-vdW-DF2. HSE06's value rests on elemental Pt, and a hybrid is poorly suited to a metal with partly filled d bands.", "r²SCAN+rVV10": {"program": "VASP, shifted towards our DFT code", "charge": -2, "energy_eV": 0.67}, "HSE06": {"program": "our DFT code", "charge": 0, "energy_eV": 0.41, "by_charge_with_fermi_level_at_valence_band_top_eV": {"+1": 0.36, "0": 0.41, "−2": 2.11}}, "rev-vdW-DF2": {"program": "VASP, shifted towards our DFT code", "charge": -2, "energy_eV": 0.9}, "agreement": {"on_the_sign": "they agree", "spread_eV": 0.49, "spread_as_percent_of_the_mean_size": 74}}, "explaining_quantities": {"about": "These are for the first supercell, and the charges that came out stable, except those whose energy is only an estimate. Each functional relaxes from the last one's structure, and stops once it's predicted to gain under 8 meV more (16 in r²SCAN, after its first step), so distances may be a few hundredths of an Å off its own minimum, or still the last one's. One k-point can split bonds that should be equal, by as much as 6% for a soft centre in a narrow gap, and so a splitting of that size doesn't show a real distortion. A guest's move off its site may be false too. Orbitals are Kohn–Sham ones at the supercell's one k-point, which misses the band edges, and count from that functional's own valence-band top with no correction for the cell's charge, so they aren't transition levels. The nearest atoms needn't all be bonded.", "host_band_edges_on_r²SCAN+rVV10's_structure_with_the_mean_potentials_aligned": {"r²SCAN+rVV10": {"valence_band_top_eV": 0.0, "conduction_band_bottom_eV": 1.24}, "HSE06": {"valence_band_top_eV": -0.19, "conduction_band_bottom_eV": 1.43}}, "host_static_permittivity_in_r²SCAN_principal_values": [16.8, 17.2, 20.9], "r²SCAN+rVV10": {"moments_and_shares": "within VASP's atomic spheres", "nearest_atoms_of_the_replaced_atom_Å": {"S": [2.44, 2.44], "Se": [2.57]}, "by_charge": {"+1": {"nearest_atoms_Å": {"S": [2.39, 2.47, 2.51], "Se": [2.55], "Ge": [2.73, 2.73]}, "guest_off_its_site_Å": 0.86, "largest_move_of_a_host_atom_Å": 0.9, "the_cell's_moment_μB": 1, "moment_on_the_guest_μB": 0.27, "highest_filled_orbital": {"eV": -0.05, "percent_on_the_guest": 18}, "lowest_empty_orbital": {"percent_on_the_guest": 32}}, "0": {"nearest_atoms_Å": {"S": [2.33, 2.38], "Ge": [2.47, 2.64], "Se": [2.52]}, "guest_off_its_site_Å": 1.47, "largest_move_of_a_host_atom_Å": 0.38, "the_cell's_moment_μB": 0, "highest_filled_orbital": {"eV": -0.21, "percent_on_the_guest": 1}, "lowest_empty_orbital": {"eV": 0.9, "percent_on_the_guest": 37}}, "-2": {"nearest_atoms_Å": {"S": [2.34, 2.75, 2.76], "Ge": [2.5, 2.5], "Se": [2.58]}, "guest_off_its_site_Å": 0.99, "largest_move_of_a_host_atom_Å": 0.99, "the_cell's_moment_μB": 0, "highest_filled_orbital": {"eV": 0.27, "percent_on_the_guest": 20}, "lowest_empty_orbital": {"eV": 1.27, "percent_on_the_guest": 23}}, "-4": {"nearest_atoms_Å": {"Ge": [2.36, 2.37], "S": [2.57, 2.63], "Se": [2.72]}, "guest_off_its_site_Å": 0.22, "largest_move_of_a_host_atom_Å": 1.06, "the_cell's_moment_μB": 0, "highest_filled_orbital": {"percent_on_the_guest": 32}, "lowest_empty_orbital": {"eV": 1.39, "percent_on_the_guest": 2}}}}, "HSE06": {"moments_and_shares": "Hirshfeld's and Voronoi's, in our DFT code", "nearest_atoms_of_the_replaced_atom_Å": {"S": [2.43, 2.44], "Se": [2.56]}, "by_charge": {"+1": {"nearest_atoms_Å": {"S": [2.37, 2.45, 2.5], "Se": [2.5], "Ge": [2.76, 2.77]}, "guest_off_its_site_Å": 0.85, "largest_move_of_a_host_atom_Å": 0.93, "the_cell's_moment_μB": 1, "moment_on_the_guest_μB": 0.31, "highest_filled_orbital": {"eV": -0.07, "percent_on_the_guest": 9}, "lowest_empty_orbital": {"eV": 0.62, "percent_on_the_guest": 26}}, "0": {"nearest_atoms_Å": {"S": [2.31, 2.37], "Ge": [2.48, 2.66], "Se": [2.48]}, "guest_off_its_site_Å": 1.49, "largest_move_of_a_host_atom_Å": 0.4, "the_cell's_moment_μB": 0, "highest_filled_orbital": {"eV": -0.22, "percent_on_the_guest": 1}, "lowest_empty_orbital": {"eV": 1.46, "percent_on_the_guest": 25}}, "-2": {"nearest_atoms_Å": {"S": [2.33, 2.76, 2.77], "Ge": [2.51, 2.51], "Se": [2.56]}, "guest_off_its_site_Å": 1.0, "largest_move_of_a_host_atom_Å": 1.01, "the_cell's_moment_μB": 0, "highest_filled_orbital": {"eV": 0.3}, "lowest_empty_orbital": {"eV": 1.71, "percent_on_the_guest": 10}}}}, "DD-RSH-CAM": {"moments_and_shares": "Hirshfeld's and Voronoi's, in our DFT code", "nearest_atoms_of_the_replaced_atom_Å": {"S": [2.44, 2.44], "Se": [2.57]}, "by_charge": {"+1": {"nearest_atoms_Å": {"S": [2.37, 2.46, 2.51], "Se": [2.5], "Ge": [2.77, 2.78]}, "guest_off_its_site_Å": 0.84, "largest_move_of_a_host_atom_Å": 0.93, "the_cell's_moment_μB": 1, "moment_on_the_guest_μB": 0.32, "highest_filled_orbital": {"eV": -0.09, "percent_on_the_guest": 6}, "lowest_empty_orbital": {"eV": 0.66, "percent_on_the_guest": 24}}, "0": {"nearest_atoms_Å": {"S": [2.32, 2.37], "Se": [2.48], "Ge": [2.49, 2.67]}, "guest_off_its_site_Å": 1.49, "largest_move_of_a_host_atom_Å": 0.39, "the_cell's_moment_μB": 0, "highest_filled_orbital": {"eV": -0.21, "percent_on_the_guest": 1}, "lowest_empty_orbital": {"eV": 1.46, "percent_on_the_guest": 24}}, "-2": {"nearest_atoms_Å": {"S": [2.33, 2.78, 2.79], "Ge": [2.51, 2.52], "Se": [2.57]}, "guest_off_its_site_Å": 1.0, "largest_move_of_a_host_atom_Å": 1.01, "the_cell's_moment_μB": 0, "highest_filled_orbital": {"eV": 0.28}, "lowest_empty_orbital": {"eV": 1.67, "percent_on_the_guest": 8}}}}}, "structure": {"host": {"relaxed_in": "r²SCAN+rVV10", "relaxed_by": "our DFT code", "cell": {"a": 5.773, "b": 5.773, "c": 11.269, "alpha": 101.96, "beta": 101.63, "gamma": 101.46}, "sites": [["Ge", "2i", 0.1141, 0.2519, 0.1172], ["Ge", "2i", 0.2436, 0.6238, 0.6297], ["Ge", "2i", 0.2426, 0.8629, 0.371], ["Ge", "2i", 0.3783, 0.2491, 0.8775], ["Se", "2i", 0.299, 0.2985, 0.3499], ["S", "2i", 0.1939, 0.2135, 0.657], ["S", "2i", 0.2077, 0.6946, 0.1495], ["S", "2i", 0.2966, 0.8087, 0.8512]], "starting_structure": "an ordered model of a disordered alloy, made by putting other elements into a structure from the Materials Project or the Crystallography Open Database and relaxing it with the learned potential PET-OMat"}, "defect_in_r²SCAN+rVV10": {"supercell_vectors_Å": [[2.353, -11.303, 0.0], [-11.546, -0.059, -0.001], [-3.515, 2.827, -10.665]], "the_16_nearest_atoms_from_the_guest_by_charge_Å": {"+1": [["S", -1.07, 0.89, -1.94], ["S", -2.17, -0.67, 0.96], ["S", 0.18, 2.32, 0.96], ["Se", 0.73, -0.54, 2.38], ["Ge", 0.26, -2.34, -1.38], ["Ge", 2.33, 0.27, -1.41], ["Ge", -2.0, -3.06, 0.72], ["Ge", 2.55, 2.62, 0.73], ["S", 2.56, -2.03, -1.98], ["Ge", -1.12, 3.4, -1.63], ["Ge", -3.53, 0.43, -1.68], ["S", 1.5, -3.57, 1.01], ["S", 3.82, -0.71, 1.03], ["Ge", -3.12, 2.53, 0.86], ["Ge", -2.35, -0.29, 3.4], ["Ge", -0.19, 2.47, 3.4]], "0": [["S", 1.99, -1.03, 0.64], ["S", -1.39, 1.92, 0.25], ["Ge", 0.78, 0.03, -2.34], ["Se", -0.85, -0.74, 2.25], ["Ge", 1.04, 2.41, 0.22], ["Ge", 1.54, -0.39, 3.09], ["S", 1.55, 2.0, 2.6], ["S", 0.86, -2.27, -2.75], ["S", -0.21, -3.78, 0.4], ["Ge", -1.56, -2.65, -2.33], ["S", -2.72, 0.55, -2.7], ["Ge", -1.85, 2.18, 2.68], ["S", -3.96, -0.87, 0.37], ["S", 3.04, 0.62, -2.66], ["Ge", 2.19, -3.45, 0.25], ["Ge", -0.73, -3.3, 2.7]], "-2": [["S", -1.09, 0.88, -1.87], ["Ge", 0.15, -2.23, -1.11], ["Ge", 2.22, 0.34, -1.09], ["Se", 0.66, -0.53, 2.43], ["S", 0.08, 2.46, 1.23], ["S", -2.39, -0.68, 1.21], ["S", 2.5, -2.0, -1.76], ["Ge", 2.44, 2.7, 0.94], ["Ge", -2.14, -3.02, 0.89], ["Ge", -1.17, 3.4, -1.62], ["Ge", -3.58, 0.47, -1.67], ["S", 3.77, -0.69, 1.2], ["S", 1.45, -3.59, 1.18], ["Ge", -3.13, 2.48, 1.01], ["S", 1.81, 0.84, -3.69], ["Ge", -0.47, 0.44, -4.24]], "-4": [["Ge", -0.05, -1.91, -1.4], ["Ge", 1.93, 0.46, -1.3], ["S", -0.17, 2.5, 0.59], ["S", -2.53, -0.52, 0.5], ["Se", 0.44, -0.44, 2.65], ["S", -1.36, 1.05, -2.86], ["S", 3.42, -0.47, 0.57], ["S", 1.06, -3.36, 0.56], ["Ge", 2.16, 2.88, 0.36], ["S", 2.25, -1.82, -2.33], ["Ge", -2.44, -2.87, 0.25], ["Ge", -2.8, -0.15, 2.82], ["Ge", -0.58, 2.71, 2.91], ["Ge", 2.86, -0.05, 3.05], ["Ge", 0.58, -2.9, 2.98], ["Ge", -3.47, 2.66, 0.27]]}}}, "notes": {"on all the methods": ["Charges from +4 to −4 were calculated, in a supercell of 64 atoms whose images lie 11.5 Å apart. There, at one mean-value k-point, away from Γ, VASP relaxed 171 defect structures with PBEsol, and then, with r²SCAN+rVV10, the best at each charge that the defect held. A relaxation stops, often at its first step in the second functional, once it is predicted to gain under 4 meV more in the first or 8 meV in the second (16 after its first step), and that gain is counted. One that runs out of steps may have up to 50 meV left. The size correction (after Kumagai and Oba) uses a static permittivity of 17 to 21 by axis. Of the structures in PBEsol, 56 began from random distortions on the reported site, at charges of +2, +1, 0, −1, −2 and −4, and ten of these came to no usable end. Where PBEsol left other forms near the best there, the lowest few were relaxed in r²SCAN+rVV10 too. Last, six in PBEsol began from the best structure of a nearby charge. That stage found no clearly lower state that is counted. Each of three sites of Ge had its own search through the charges. The numbers here are for the site Ge1, on which the defect costs least in r²SCAN+rVV10, to within 0.05 eV, at a charge of 0. Of the four sites that Ge has, only three were calculated.", "The levels on the other sites are only for information, and are from r²SCAN+rVV10's energies in the first supercell, counted from HSE06's valence-band top. On Ge4 it costs 0.11 eV more in mid-gap, and has (+1/0) at 0.14 eV; (0/−2) at 0.81 eV; (−2/−4) at 1.58 eV. On Ge3 it costs 0.32 eV more in mid-gap, and has (0/−2) at 0.74 eV.", "Only the nearest neighbours are listed, so longer bonds may be left out.", "An element's sites are numbered in the order in which the structure lists them.", "Every value leaves out spin–orbit coupling, which in r²SCAN+rVV10 hardly changes the host's gap. It is strong in the 5d shell of Pt, so any level or spin that involves that shell is less sure.", "The host was relaxed with its symmetry kept. On a coarser k-mesh that both codes took, VASP's gap with the supercell's PAW files differs from our DFT code's in HSE06 by +0.005 eV (+0.3%), and in DD-RSH-CAM by +0.045 eV (+2.9%). The conduction-band bottom is set by our DFT code's gap, so depths below it from VASP's cells would change by as much against VASP's own.", "DD-RSH-CAM's share of exact exchange comes from the electronic permittivity in r²SCAN, and wasn't made self-consistent. Fitted to the screening in the random-phase approximation on r²SCAN's bands, its inverse range is 1.26 Å⁻¹.", "The search can still miss a lower structure. In 91 settled defects of a random sample, twelve further random starting structures at each charge that they held lowered the least energy at some Fermi level by over 0.1 eV in 11, in r²SCAN's first supercell. The median of those falls was 0.4 eV (17% of the gap), and the largest 1.9 eV. Counting unstable charges too, 27 of 424 states fell by over 0.1 eV. This record's values include no such further random structures.", "To scale any error here, 0.1 eV is 6.2% of this crystal's gap in HSE06. The tests and other runs of ours that the methods' notes cite mostly used earlier builds of the programs."], "on r²SCAN+rVV10": ["Aligned by the mean electrostatic potential, HSE06's valence-band top lies 0.19 eV below r²SCAN+rVV10's, and its conduction-band bottom 0.19 eV above r²SCAN+rVV10's, whose gap is 1.24 eV with the supercell's settings. Unless it is said below, a deep level stays put while those edges move, so its depth changes by that edge's shift.", "With r²SCAN+rVV10, VASP also relaxed the states that are stable or nearly so in a larger supercell, of 144 atoms whose images lie 15.3 Å apart, and corrected them likewise. That changed their energies by +0.01 eV at +1, +0.05 eV at 0, −0.02 eV at −1, −0.08 eV at −2 and −0.10 eV at −4. In that cell they and the perfect crystal were last relaxed with four k-points in place of one, which by itself changed their energies by up to 0.06 eV. The results include those changes, while the structures and the relaxation that follows a capture are the first cell's. Any other charge takes the change of the nearest one that was repeated. Counting from the valence-band top, the first cell alone gave (+1/0) at 0.12 eV; (0/−2) at 0.81 eV.", "Where one more hole or electron leaves the structure and the other spins much as they were, the number of such carriers that are taken to move with their band edge grows by at most one, and beyond the stable charges it doesn't fall. ", "The level (0/−2) takes more than one electron at once, but there the charge −1 lies 0.00 eV higher, so near that a negative U isn't shown. The level (−2/−4) is where those two charges cross, but the charge −3 may be stable between them, since its hole might trap itself in so polar a crystal, and no distortion that would trap it was calculated. The charge of −2 may not be stable at all, since the state at a charge of −3 may lie lower.", "At a charge of +1, with one unpaired electron and 34% of the atoms' spin on one Pt, it has 3 S at 2.39 to 2.51 Å, 1 Se at 2.55 Å and 2 Ge at 2.73 Å, where Ge had 2 S at 2.44 Å and 1 Se at 2.56 Å, and lies 0.9 Å off the site, and one Se atom has moved 0.9 Å towards the defect's site. At a charge of 0, it has 2 S at 2.33 to 2.38 Å, 2 Ge at 2.47 to 2.64 Å and 1 Se at 2.52 Å, where Ge had 2 S at 2.44 Å and 1 Se at 2.56 Å (of which 1 S is now 4.08 Å away), and lies 1.5 Å off the site. At a charge of −2, it has 3 S at 2.34 to 2.76 Å, 2 Ge at 2.50 Å and 1 Se at 2.58 Å, where Ge had 2 S at 2.44 Å and 1 Se at 2.56 Å, and lies 1.0 Å off the site, and one Se atom has moved 1.0 Å towards the defect's site. At a charge of −4, it has 2 Ge at 2.37 Å, 2 S at 2.57 to 2.63 Å and 1 Se at 2.72 Å, where Ge had 2 S at 2.44 Å and 1 Se at 2.56 Å, and 2 Ge atoms have moved 1.0 to 1.1 Å towards the defect's site.", "These energies put the crystal 27 meV per atom above its competing phases of other formulas, which is within the functional's error, so it is taken as level with them, which narrows the chemical potentials' range or fixes them.", "At a charge of 0 the defect can capture an electron from the conduction-band bottom, which frees 0.87 eV. The atoms then rearrange, by 27.5 amu^½ Å in mass-weighted distance, and give 0.47 eV to phonons, so the emission peaks at 0.40 eV. Of that relaxation, 0.09 eV is the correction for the cell's size, mostly for the ions' polarisation beyond it. The motion and its forces are only those within the cell. An atom moves by 1.5 Å or more, even to the nearest copy of the final structure. Any error in HSE06's gap passes into these energies. So this capture's relaxation probably includes a step from one well to another, which one pair of parabolas doesn't describe, and no phonon energy, Huang–Rhys factor, barrier or width is given. This capture is at the level (0/−1), 0.75 eV above the valence-band top and 0.87 eV below the conduction-band bottom. That isn't among the levels above, since the state at a charge of −1 misses being stable by 0.00 eV where it comes nearest. In that state, with one unpaired electron, it has 3 S at 2.36 to 2.67 Å, 2 Ge at 2.57 Å and 1 Se at 2.57 Å, where Ge had 2 S at 2.44 Å and 1 Se at 2.56 Å, and lies 0.9 Å off the site, and one Se atom has moved 0.9 Å towards the defect's site. This isn't the light of a transition within Pt's own d or f shells, which wasn't calculated. In our tests of an earlier version of this method in GaN, emission peaks were 0.15 to 0.9 eV too low, or 4 to 26% of its gap.", "Where Pt has a partly filled d or f shell, its levels are less sure, since r²SCAN misplaces such a shell.", "These further numbers aren't settled. With a calculated band mass of 1.1 free-electron masses, a hydrogen-like model would bind the hole at a charge of −3 by roughly 0.69 eV, though it doesn't hold for so tight an orbit.", "At a charge of +2, where it isn't stable, the last carriers may be the band's own, which only so small a cell holds near the defect. The level (+1/0) lies inside r²SCAN's own valence band, and would leave the gap if it moved with that edge to HSE06's. The level (−2/−4) lies inside r²SCAN's own conduction band, and would leave the gap if it moved with that edge to HSE06's. The level (−2/−4) lies so near the conduction-band bottom that the charge −4 may not be stable.", "The chemical potentials rest on energies at 0 K in r²SCAN+rVV10, by our DFT code, of the elements, the host and any competing phases, each relaxed within its symmetry and searched for lower magnetic states in small cells. Those phases were picked from lists of known and predicted crystals by earlier calculations and learned potentials' estimates, so one may have been missed. Unmeasured cells that seem to be only the host with a little of the guest weren't counted."], "on HSE06": ["Our DFT code then relaxed the perfect cell and six of the defect's structures in HSE06, on the same lattice but without dispersion forces. The perfect cell's atoms moved by up to 0.02 Å, which gained 0.02 eV, and the defect's structures were given the same moves beforehand. The valence-band top and the gap of 1.64 eV are HSE06's by our DFT code for the crystal's own cell, whose atoms were relaxed likewise, but on a k-mesh and with its symmetry kept. That widened the gap by 0.02 eV.", "At each structure's end our DFT code searched for a lower electronic state, with the net spin free. The atoms were held in that search, so it can miss a state that is lower only once they have moved. For the states that count it found none more than 0.03 eV lower.", "With r²SCAN+rVV10, VASP also relaxed the states that are stable or nearly so in a larger supercell, of 144 atoms whose images lie 15.3 Å apart, and corrected them likewise. That changed their energies by +0.01 eV at +1, +0.05 eV at 0, −0.02 eV at −1, −0.08 eV at −2 and −0.10 eV at −4. In that cell they and the perfect crystal were last relaxed with four k-points in place of one, which by itself changed their energies by up to 0.06 eV. HSE06 wasn't run in that cell, and its energies at those charges are given the same changes. Any other charge takes the change of the nearest one that was repeated.", "As the Fermi level rises through the gap, the defect's charge goes from +1 to 0, then −2. (+1/0) lies 0.05 eV above the valence-band top and 1.58 eV below the conduction-band bottom. (0/−2) lies 0.85 eV above the valence-band top and 0.79 eV below the conduction-band bottom. It takes more than one electron at once, but there the charge −1 lies 0.09 eV higher, so near that a negative U isn't shown.", "Counting from the valence-band top, the study from r²SCAN+rVV10's energies, in HSE06's gap of 1.62 eV on r²SCAN's structure, has (+1/0) at 0.16 eV; (0/−2) at 0.74 eV; (−2/−4) unsettled at 1.61 eV.", "At a charge of +1, with one unpaired electron and 31% of the atoms' spin on one Pt, it has 3 S at 2.37 to 2.50 Å, 1 Se at 2.50 Å and 2 Ge at 2.77 Å, where Ge had 2 S at 2.43 Å and 1 Se at 2.55 Å, and lies 0.9 Å off the site, and one Se atom has moved 0.9 Å towards the defect's site. At a charge of 0, it has 2 S at 2.31 to 2.37 Å, 2 Ge at 2.48 to 2.66 Å and 1 Se at 2.48 Å, where Ge had 2 S at 2.43 Å and 1 Se at 2.55 Å (of which 1 S is now 4.13 Å away), and lies 1.5 Å off the site. At a charge of −2, it has 3 S at 2.33 to 2.77 Å, 2 Ge at 2.51 Å and 1 Se at 2.56 Å, where Ge had 2 S at 2.43 Å and 1 Se at 2.55 Å, and lies 1.0 Å off the site, and one Se atom has moved 1.0 Å towards the defect's site.", "At a charge of −4 it can rearrange, but the best such structure that was found misses being stable by 0.07 eV where it comes nearest: it has 2 Ge at 2.38 Å, 2 S at 2.56 to 2.62 Å and 1 Se at 2.72 Å, where Ge had 2 S at 2.43 Å and 1 Se at 2.55 Å, and 2 Ge atoms have moved 1.0 to 1.1 Å towards the defect's site.", "The defect's own relaxation in HSE06 gained 0.06 eV at +2, 0.04 eV at +1, 0.04 eV at 0, 0.03 eV at −1, 0.02 eV at −2 and 0.02 eV at −4.", "The following capture's numbers are only for information, and aren't settled, since one of its two states isn't counted as stable. At a charge of −1 the defect can capture an electron from the conduction-band bottom, which frees 0.88 eV. The atoms then move, by 3.7 amu^½ Å in mass-weighted distance, and give 0.29 eV to phonons, so the emission peaks at 0.59 eV. Of that relaxation, 0.08 eV is the correction for the cell's size, mostly for the ions' polarisation beyond it. The motion and its forces are only those within the cell. By the forces that set off that motion, the phonons' mean energy is 21 meV, and so the Huang–Rhys factor is 14. That makes the band 0.19 eV wide at half its height in the cold, and 0.30 eV at 300 K. The two states' parabolas cross 0.29 eV up, which is the classical barrier to capture without light. Any error in HSE06's gap passes into these energies. This capture is at the level (−1/−2), 0.76 eV above the valence-band top and 0.88 eV below the conduction-band bottom. That isn't among the levels above, since the state at a charge of −1 misses being stable by 0.09 eV where it comes nearest. In that state, with one unpaired electron and 33% of the atoms' spin on one Pt and one Ge, it has 3 S at 2.34 to 2.69 Å, 1 Se at 2.54 Å and 2 Ge at 2.60 Å, where Ge had 2 S at 2.43 Å and 1 Se at 2.55 Å, and lies 0.9 Å off the site, and one Se atom has moved 1.0 Å towards the defect's site.", "Where Pt has a partly filled d or f shell, its levels are less sure, since its starting structures and spins come from semilocal functionals, and a hybrid too can misplace such a shell.", "The level (+1/0) lies so near the valence-band top that the charge +1 may not be stable."], "on DD-RSH-CAM": ["Our DFT code then relaxed the perfect cell and six of the defect's structures in DD-RSH-CAM, on the same lattice but without dispersion forces. The perfect cell's atoms moved by up to 0.01 Å, which gained 0.01 eV, and the defect's structures were given the same moves beforehand. The valence-band top and the gap of 1.57 eV are DD-RSH-CAM's by our DFT code for the crystal's own cell, whose atoms were relaxed likewise, but on a k-mesh and with its symmetry kept. That widened the gap by 0.01 eV. DD-RSH-CAM's share of exact exchange falls from 100% at short range to 9% at long range, which is the inverse of the crystal's electronic permittivity, and is half way between at 0.4 Å.", "At each structure's end our DFT code searched for a lower electronic state, with the net spin free. The atoms were held in that search, so it can miss a state that is lower only once they have moved. For the states that count it found none more than 0.03 eV lower.", "With r²SCAN+rVV10, VASP also relaxed the states that are stable or nearly so in a larger supercell, of 144 atoms whose images lie 15.3 Å apart, and corrected them likewise. That changed their energies by +0.01 eV at +1, +0.05 eV at 0, −0.02 eV at −1, −0.08 eV at −2 and −0.10 eV at −4. In that cell they and the perfect crystal were last relaxed with four k-points in place of one, which by itself changed their energies by up to 0.06 eV. DD-RSH-CAM wasn't run in that cell, and its energies at those charges are given the same changes. Any other charge takes the change of the nearest one that was repeated.", "As the Fermi level rises through the gap, the defect's charge goes from +1 to 0, then −2. (+1/0) lies 0.05 eV above the valence-band top and 1.52 eV below the conduction-band bottom. (0/−2) lies 0.86 eV above the valence-band top and 0.71 eV below the conduction-band bottom. It takes more than one electron at once, but there the charge −1 lies 0.07 eV higher, so near that a negative U isn't shown.", "Counting from the valence-band top, the study from r²SCAN+rVV10's energies, in HSE06's gap of 1.6 eV, has (+1/0) at 0.16 eV; (0/−2) at 0.74 eV; (−2/−4) unsettled at 1.61 eV. That puts (+1/0) 1.46 eV and (0/−2) 0.87 eV below HSE06's conduction-band bottom.", "At a charge of +1, with one unpaired electron and 32% of the atoms' spin on one Pt, it has 3 S at 2.37 to 2.51 Å, 1 Se at 2.50 Å and 2 Ge at 2.77 Å, where Ge had 2 S at 2.43 Å and 1 Se at 2.56 Å, and lies 0.8 Å off the site, and one Se atom has moved 0.9 Å towards the defect's site. At a charge of 0, it has 2 S at 2.32 to 2.37 Å, 1 Se at 2.48 Å and 2 Ge at 2.49 to 2.67 Å, where Ge had 2 S at 2.43 Å and 1 Se at 2.56 Å (of which 1 S is now 4.13 Å away), and lies 1.5 Å off the site. At a charge of −2, it has 3 S at 2.33 to 2.79 Å, 2 Ge at 2.52 Å and 1 Se at 2.57 Å, where Ge had 2 S at 2.43 Å and 1 Se at 2.56 Å, and lies 1.0 Å off the site, and one Se atom has moved 1.0 Å towards the defect's site.", "At a charge of −4 it can rearrange, but the best such structure that was found misses being stable by 0.14 eV where it comes nearest: it has 2 Ge at 2.38 Å, 2 S at 2.57 to 2.63 Å and 1 Se at 2.74 Å, where Ge had 2 S at 2.43 Å and 1 Se at 2.56 Å, and 2 Ge atoms have moved 1.0 to 1.1 Å towards the defect's site.", "The defect's own relaxation in DD-RSH-CAM gained 0.03 eV at +2, 0.04 eV at +1, 0.04 eV at 0, 0.04 eV at −1, 0.03 eV at −2 and 0.02 eV at −4.", "The following capture's numbers are only for information, and aren't settled, since one of its two states isn't counted as stable. At a charge of −2 the defect can capture a hole from the valence-band top, which frees 0.79 eV. The atoms then move, by 3.7 amu^½ Å in mass-weighted distance, and give 0.23 eV to phonons, so the emission peaks at 0.56 eV. Of that relaxation, 0.05 eV is the correction for the cell's size, mostly for the ions' polarisation beyond it. The motion and its forces are only those within the cell. By the forces that set off that motion, the phonons' mean energy is 19 meV, and so the Huang–Rhys factor is 13. That makes the band 0.16 eV wide at half its height in the cold, and 0.26 eV at 300 K. The two states' parabolas cross 0.33 eV up, which is the classical barrier to capture without light. Any error in DD-RSH-CAM's gap passes into these energies. This capture is at the level (−1/−2), 0.79 eV above the valence-band top and 0.78 eV below the conduction-band bottom. That isn't among the levels above, since the state at a charge of −1 misses being stable by 0.07 eV where it comes nearest. In that state, with one unpaired electron, it has 3 S at 2.35 to 2.71 Å, 1 Se at 2.55 Å and 2 Ge at 2.61 Å, where Ge had 2 S at 2.43 Å and 1 Se at 2.56 Å, and lies 0.9 Å off the site, and one Se atom has moved 1.0 Å towards the defect's site.", "Where Pt has a partly filled d or f shell, its levels are less sure, since its starting structures and spins come from semilocal functionals, and a hybrid too can misplace such a shell.", "The level (+1/0) lies so near the valence-band top that the charge +1 may not be stable."]}, "run_times": ["HSE06 single point, with a search for lower states, in our DFT code, 2 runs (64 atoms): 193 to 227 s each on 8 vCPUs (AMD EPYC, Intel Xeon).", "HSE06 relaxation, with a search for lower states, in our DFT code, 7 runs (64 atoms): 274 to 770 s each on 8 vCPUs (AMD EPYC, Intel Xeon).", "HSE06 band edges of the host in our DFT code, 2 runs (16 atoms): 45 to 98 s each on 16 vCPUs (Intel Xeon).", "HSE06 relaxation of the host's own cell in our DFT code (16 atoms): 64 s on 8 vCPUs (Intel Xeon).", "DD-RSH-CAM single point, with a search for lower states, in our DFT code, 2 runs (64 atoms): 585 to 594 s each on 8 vCPUs (Intel Xeon).", "DD-RSH-CAM relaxation, with a search for lower states, in our DFT code, 7 runs (64 atoms): 649 to 2,153 s each on 8 vCPUs (AMD EPYC, Intel Xeon).", "DD-RSH-CAM band edges of the host in our DFT code, 2 runs (16 atoms): 66 to 135 s each on 16 vCPUs (Intel Xeon).", "DD-RSH-CAM relaxation of the host's own cell in our DFT code (16 atoms): 215 s on 8 vCPUs (Intel Xeon).", "HSE06 single point of a reference in our DFT code, 2 runs (1 to 2 atoms): 9 to 20 s each on 8 vCPUs (AMD EPYC).", "r²SCAN+rVV10 single point, with a search for lower states, in our DFT code, 5 runs (64 atoms): 67 to 348 s each on 8 vCPUs (AMD EPYC, Intel Xeon).", "r²SCAN+rVV10 single point of a reference in our DFT code, 2 runs (1 to 2 atoms): 3 to 4 s each on 8 vCPUs (AMD EPYC).", "G₀W₀ of the host in our DFT code (16 atoms): 32 s on 16 vCPUs (AMD EPYC).", "G₀W₀ of a doped supercell in our DFT code, 2 runs (64 atoms): 91 to 99 s each on 16 vCPUs (AMD EPYC)."]}